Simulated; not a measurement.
{"formula": "Zr5NiZn4", "space_group": "P4/mmm", "property": "relaxed structure and formation energy", "method": {"name": "r²SCAN", "program": "dft", "known_error": "On magnetic metals in our tests, it missed measured formation enthalpies by 0.08 eV per atom and volumes by 2% on average. Its competing phases and elements may have used any of our builds. Put on one zero, their energies agreed within 0.13 meV per atom in nine of ten, but about one magnetic run in fifty ended in another state."}, "notes": ["A learned potential took the relaxation's first steps, and DFT finished it. No distortion of lower symmetry was looked for, except any that an order of spins or orbitals brings, so the crystal may be unstable against one.", "The hull is built from a list of measured and predicted phases of these elements, in the same method. Most of those were relaxed by a learned potential and then loosely by DFT, which in a few left the potential's cell as it was.", "In our tests the cohesive energies of 22 transition metals missed by 0.4 eV per atom on average, and a compound carries its elements' errors in proportion.", "The states at the Fermi level are averaged over about 0.1 eV.", "A label such as Zr1 counts that element's sites, in the structure's order.", "The formation energy is relative to ω-Zr (lower in r²SCAN than its usual form), ferromagnetic fcc Ni and hcp Zn.", "Our list of phases has no other structure of this formula, so none was compared.", "r²SCAN can give a metal moments that are too large, or that the real one lacks, and can choose the wrong order."], "caution": "Some of these results are doubtful; see the notes after them.", "structure": {"cell": {"a": 3.293, "c": 16.573}, "sites": [["Zr", "1a", 0, 0, 0], ["Zr", "2g", 0, 0, 0.2031], ["Zr", "2g", 0, 0, 0.4065], ["Ni", "1d", 0.5, 0.5, 0.5], ["Zn", "2h", 0.5, 0.5, 0.1014], ["Zn", "2h", 0.5, 0.5, 0.3046]], "relaxed_in": "r²SCAN", "before_relaxation": {"source": "a calculated one from the Alexandria database", "space_group": "P4/mmm", "cell": {"a": 3.307, "c": 16.718}, "sites": [["Zr", "1a", 0, 0, 0], ["Zr", "2g", 0, 0, 0.2032], ["Zr", "2g", 0, 0, 0.4067], ["Ni", "1d", 0.5, 0.5, 0.5], ["Zn", "2h", 0.5, 0.5, 0.1014], ["Zn", "2h", 0.5, 0.5, 0.3046]]}}, "values": {"formation_energy_eV_per_atom": -0.308, "energy_above_hull_meV_per_atom": 40, "cohesive_energy_eV_per_atom": 4.21, "band_gap_eV": 0.0, "states_at_fermi_level_per_eV_per_atom": 0.42, "unenhanced_sommerfeld_coefficient_mJ_per_K2_per_mol_of_atoms": 1.0, "density_g_per_cm3": 7.17, "volume_Å3_per_atom": 17.97, "magnetic_order": "antiferromagnetic", "kind_of_order_is_decided_in_this_method": false, "net_moment_μB_per_formula_unit": 0.0, "dimensions_of_bonding": 3, "is_polar": false, "nearest_neighbours_Å": {"Zr–Ni": 2.8, "Zr–Zn": 2.87}, "neighbours": {"Zr1": "8 Zn at 2.87 Å and 6 Zr (4 at 3.29 and 2 at 3.37 Å)", "Zr2": "8 Zn at 2.87 Å and 6 Zr (4 at 3.29 and 2 at 3.37 Å)", "Zr3": "4 Ni at 2.80 Å, 4 Zn at 2.88 Å and 6 Zr (1 at 3.10, 4 at 3.29 and 1 at 3.37 Å)", "Ni": "8 Zr at 2.80 Å, 2 Zn at 3.24 Å and 4 Ni at 3.29 Å", "Zn1": "8 Zr at 2.87 Å and 6 Zn (4 at 3.29, 1 at 3.36 and 1 at 3.37 Å)", "Zn2": "8 Zr (4 at 2.87 and 4 at 2.88 Å), 1 Ni at 3.24 Å and 5 Zn (4 at 3.29 and 1 at 3.37 Å)"}, "lowest_mixture_of_other_formulas": [{"formula": "ZrZn", "space_group": "Pm-3m", "share_of_atoms": 0.8, "formation_energy_eV_per_atom": -0.322, "structure_is_from": "the Materials Project"}, {"formula": "ZrNi", "space_group": "Cmcm", "share_of_atoms": 0.2, "formation_energy_eV_per_atom": -0.456, "structure_is_from": "the Materials Project"}], "energy_above_that_mixture_meV_per_atom": 40}, "notes_on_the_results": {"notes": ["The relaxed crystal is itself among the listed phases, one from Alexandria.", "The magnetic order is undecided, since the lowest states are too close to rank with confidence."]}, "run_times": {"relaxation_and_ground_state": ["The learned potential PET-OMat, first guess at the structure, which DFT may not use (10 atoms): 9 s on 4 vCPUs (Intel Xeon).", "r²SCAN single point, 6 runs (10 atoms): from 8 s (256 k-points, light settings) to 35 s (484 k-points, spin-polarised) on 4 vCPUs (AMD EPYC), summing to 1.8 min.", "r²SCAN single point, 11 runs (20 atoms, spin-polarised): from 15 s to 31 s (both of those: 128 k-points, light settings) on 16 vCPUs (AMD EPYC), summing to 4.2 min.", "r²SCAN relaxation (10 atoms, 256 k-points, spin-polarised, 4 steps): 17 s on 16 vCPUs (AMD EPYC).", "r²SCAN single point with band energies (20 atoms, 242 k-points, bands at 108 k-points, spin-polarised): 57 s on 16 vCPUs (AMD EPYC).", "Together these used 94 vCPU-minutes."]}}